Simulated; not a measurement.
{"formula": "La3Ir2Ga3", "space_group": "C2/m", "property": "plasma frequency and Fermi velocity", "method": {"name": "r²SCAN", "program": "The DFT code and BoltzTraP2 26.3.1", "known_error": "In our tests on 28 metals, its plasma frequencies missed the measured ones by 13% in the median and were mostly too high, most of all in the magnets Fe and FeSn, at 1.7 and 2.6 times the measured."}, "notes": ["BoltzTraP2 interpolated the bands from 854 irreducible k-points. The sums over the Fermi surface are at 300 K, without spin–orbit coupling. The plasma frequency is Drude's, unscreened. All electrons are taken to have one mean free path λ, which isn't calculated. Correlations that make electrons heavier are left out."], "structure": {"cell": {"a": 16.337, "b": 4.509, "c": 5.317, "beta": 101.31}, "sites": [["La", "2a", 0, 0, 0], ["La", "4i", 0.1607, 0, 0.5727], ["Ir", "4i", 0.209, 0, 0.0969], ["Ga", "2d", 0, 0.5, 0.5], ["Ga", "4i", 0.3563, 0, 0.9411]], "relaxed_in": "r²SCAN", "starting_structure": "a calculated one from the Alexandria database"}, "values": {"plasma_frequency_eV": 3.08, "rms_fermi_velocity_1e5_m_per_s": 4.68, "resistivity_times_mean_free_path_1e-16_ohm_m2": 25.4, "lowest_plasma_frequency_eV": 2.74, "highest_plasma_frequency_eV": 3.55, "resistivity_times_mean_free_path_along_best_axis_1e-16_ohm_m2": 19.3, "resistivity_times_mean_free_path_along_worst_axis_1e-16_ohm_m2": 31.3}, "ground_state": {"method": "r²SCAN", "program": "dft", "energy_above_hull_meV_per_atom": 73, "magnetic_order": "none"}, "notes_on_the_results": {"notes": ["The plasma frequency is 3.55 eV at 9° from a, 2.88 along b and 2.74 at 9° from the normal to the ab plane, with a root mean square of 3.08. On their own k-mesh, these sums have 0.40 states per eV and atom at the Fermi level.", "The resistivity times λ is 19.3 × 10⁻¹⁶ Ω m² at 13° from a, 29.0 along b and 31.3 at 13° from the normal to the ab plane, with a harmonic mean of 25.4.", "The remaining notes are on the crystal's structure and ground state.", "Another structure of this formula, one from Alexandria in space group Cmcm, lies 38 meV per atom below the crystal."]}, "run_times": {"this_property": ["r²SCAN single point with band energies, 5 runs (8 atoms, 240 k-points): from 12 s (bands at 854 k-points) to 32 s (bands at 320 k-points) on 16 vCPUs, summing to 2.0 min.", "BoltzTraP2, band interpolation and Boltzmann transport, 3 runs (8 atoms, 5 bands): from 3 s (112 irreducible k-points) to 7 s (854 irreducible k-points) on 4 vCPUs (Intel Xeon), summing to 13 s.", "Together these used 32 vCPU-minutes."]}}